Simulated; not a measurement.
{"formula": "Fe2PtO6", "space_group": "Pnnm", "property": "electric field gradients and quadrupole couplings", "method": {"name": "r²SCAN+U (U = 2.5 eV on Fe)", "program": "dft", "known_error": "In our tests on 74 crystals, none a known magnet or with a U, 83 quadrupole couplings lay typically 10% from the measured ones, but small ones can be far off, and in four salts with nearly degenerate d orbitals Fe's Mössbauer splittings were mostly 1.6 to 3 times too large."}, "notes": ["The gradients are for atoms at rest. Vzz is the tensor's principal value of largest size. A coupling is the size of eQVzz/h, for the isotope's tabulated quadrupole moment Q (Stone, IAEA, INDC(NDS)-0833, 2021). A site's number counts its element's sites in the structure's order.", "Spin–orbit coupling is left out, which can move the gradients at and beside Pt. In our tests it moved some heavy elements' by next to nothing, and Bi's in Bi₂Se₃ by over half.", "The gradients are those of the magnetic state, whose order, uneven filling of the orbitals or slight distortion can give a site a gradient or an asymmetry that the structure's symmetry forbids. Where it makes a site's atoms differ, the largest is given. An NQR line leaves out the hyperfine field of that order, which would split it.", "The remaining notes are on the crystal's structure and ground state.", "r²SCAN+U can choose the wrong magnetic order, or give one to a crystal that really has none."], "caution": "Some of these results are doubtful; see the notes after them.", "structure": {"cell": {"a": 4.49, "b": 5.178, "c": 8.356}, "sites": [["Fe", "4e", 0, 0, 0.1894], ["Pt", "2c", 0, 0.5, 0], ["O", "4g", 0.2014, 0.1634, 0], ["O", "8h", 0.2432, 0.6695, 0.166]], "relaxed_in": "r²SCAN+U (U = 2.5 eV on Fe)", "starting_structure": "a calculated one from the Alexandria database"}, "values": {"sites": {"Fe": {"Vzz_1e21_V_per_m2": 2.22, "asymmetry": 0.08}, "Pt": {"Vzz_1e21_V_per_m2": null}, "O1": {"Vzz_1e21_V_per_m2": 4.88, "asymmetry": 0.33, "Vzz_axis": "at 20° to its shortest bond (to Pt)", "isotope": "17O", "quadrupole_coupling_size_MHz": 3.02, "highest_NQR_line_MHz": 0.887}, "O2": {"Vzz_1e21_V_per_m2": 9.51, "asymmetry": 1.0, "isotope": "17O", "quadrupole_coupling_size_MHz": 5.88, "highest_NQR_line_MHz": 1.56}}}, "ground_state": {"method": "r²SCAN+U", "program": "dft", "energy_above_hull_meV_per_atom": 120, "magnetic_order": "antiferromagnetic"}, "notes_on_the_results": {"notes": ["In 10²¹ V/m², Vzz comes out as +4.04 (asymmetry 0.01) at Pt. That isn't given as a value, since it's what is left of large parts that cancel, on which our codes have disagreed.", "By Löwdin's projections, O1's p orbital along the axis of Vzz holds 1.54 electrons, and the two across it 1.65 each on average; O2's p orbital along the axis of Vzz holds 1.52 electrons, and the two across it 1.74 each on average. These counts move charge from anions to cations, so they compare only between sites with like neighbours, and to about 0.03 electron. In our tests such counts followed large changes of a gradient, but not always those of about 10%.", "At Fe, a coarser mesh of k-points may change the gradient by up to a quarter, or by 0.04 × 10²¹ V/m² where it is small.", "Where the asymmetry is near 1, Vzz's sign and axis say little.", "The remaining notes are on the crystal's structure and ground state.", "The electrons with a U may settle in several states, and this is the lowest that a search found in this cell.", "The crystal comes out as a metal with its U, which suits insulators: a U favours moments, and an order of charges or orbitals that would open a gap can be missed."]}, "run_times": {"this_property": ["r²SCAN+U single point with electric field gradients, 2 runs (18 atoms, spin-polarised): 64 s (448 k-points) and 2.1 min (990 k-points) on 16 vCPUs (AMD EPYC).", "r²SCAN+U single point (18 atoms, 448 k-points, spin-polarised): 91 s on 16 vCPUs (AMD EPYC).", "Together these used 74 vCPU-minutes."]}}